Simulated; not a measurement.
{"title": "On amorphous HfF₄, Sn(acac)₂ hands one acac to one Hf atom, and leaves with one of the surface's halogen atoms", "sort": "barrier of a ligand exchange", "process": "A model of a step in thermal atomic layer etching. Materials and reagents are varied systematically, so this pair needn't be a known or workable etch.", "equation": "F* + Sn(acac)₂ → acac* + SnF(acac)", "notation": "A star marks what is bound to the surface. Each gas is the one written molecule, though some would condense or form dimers, as those of Al and Ga do strongly. acac is acetylacetonate.", "surface": "amorphous HfF₄. The reacting atom is one of the top Hf atoms, chosen for its low coordination. It starts with 6 F as neighbours, of which 2 F are terminal. Only paths that hand the ligand to that atom were searched.", "series": [{"series": "On fluorides and fluorinated surfaces, Sn(acac)₂ hands one acac to a metal atom, and leaves with one of the surface's halogen atoms", "what_changes": "the surface", "here": "amorphous HfF₄"}, {"series": "On surfaces of HfF₄, Sn(acac)₂ hands one acac to a metal atom, and leaves with one of the surface's halogen atoms", "what_changes": "the face or the site", "here": "amorphous HfF₄"}], "method": {"slab": "The slab is the lowest of 16 melts that were quenched within about 25 ps by the learned potential PET-MAD with D3(BJ). Both its sides were relaxed in r²SCAN+rVV10 before its lowest atoms were held. For this record DFT relaxed all but the 41 held atoms of the slab's 105 (Hf₂₁F₈₄), in a periodic cell of 11.80 by 11.80 Å at 90° (1.39 nm²) that is 30 Å high.", "dft": "Plane-wave PAW DFT in our DFT code, with a cutoff of 570 eV (around which the plane waves fade out), the Γ point alone, Gaussian smearing of 0.02 eV and a dipole correction. Each gas is one molecule in a box, at the same cutoff. Structures were converged on r²SCAN+rVV10's own forces, to 0.03 eV/Å unless a doubt says otherwise, by our optimiser, in which a learned potential only chooses the next point. Each energy is then a single point with a search for lower electronic states, magnetic ones included. The values in HSE06-D3(BJ), rev-vdW-DF2, RPBE and ωB97M-V are such single points on r²SCAN+rVV10's structures, and not those methods' own minima or saddles. RPBE has no dispersion term, so can put a state that dispersion binds, as it does a large adsorbed molecule, far too high. VASP 6.6.1 repeated r²SCAN+rVV10's single points, with its own PAW datasets and a cutoff of 600 eV.", "search": "Paths were searched with the potential PET-MAD (PET-MAD-S 1.6, learned from r²SCAN without spin), with D3(BJ) added. From 56 choices of reacting atoms it relaxed 336 poses with the bonds half made, tried to climb from 66 of them to saddles, and drove the bonds from 30 other starts, and found 20 paths, repeats included. The choices were of these sorts: Sn goes to a terminal F of the same Hf atom; Sn goes to a bridging F of the same Hf atom; Sn goes to a bridging F that isn't bonded to that Hf atom; Sn goes to a terminal F that isn't bonded to that Hf atom. One of the lowest paths was then tried in the DFT run that was kept. A path, or another reaction altogether, may exist. Where a path's products lie above its saddle, it was ranked mostly by their energy in the potential.", "warnings": "The optimiser's points go through the program's interface for dynamics, which can warn of a trajectory's energy whenever the search jumps to an unrelated structure. A real change of electronic state at a given structure shows against its single point, and is then listed as a doubt."}, "known_errors": ["This sort missed our check against the temperatures at which chlorosilanes begin to exchange Cl for F on fluoride powders, which tests only an order. Over 14 cases, the path's highest point over the free reagent in r²SCAN+rVV10 put 16 of 22 like pairs (73%) in the measured order, where the mark was 75% and chance gives 50%. No other reagent or sort of surface was tested. Si(CH₃)₄, which doesn't react, lay above SiCl₄ on 5 of the 5 fluorides that have both values, where the mark was 5 of 6. No single step's measured barrier was found.", "A search with twice the effort and another seed led DFT to a highest saddle or a product over 0.1 eV lower in 8 of 28 repeated cases (by up to 1.19 eV), and to another sort of outcome in 3. On bare oxides alone, it found a lower one in 4 of 7. A finer k-mesh changed 14 cases' energies by 0.003 eV on average (0.4% of their mean size), and by at most 0.01.", "Molecules and crystals passed our check of the changes between like cases, against measured or tabulated enthalpies, which include the vibrations that these energies lack. r²SCAN+rVV10's mean errors, with their shares of the enthalpies' mean size, were 0.17 eV (5%) for 19 sublimations of halides, 0.10 eV (9%) for 13 gaseous dimers and adducts, 0.31 eV (33%) for 9 gas reactions that each exchange two to four F for Cl (half of it from InF₃ alone) and 0.33 eV (35%) for 4 reactions that form gaseous acetylacetonates. In the first two groups its values mostly lie above the enthalpies. On r²SCAN+rVV10's structures the four shares were 4, 8, 50 and 52% in HSE06-D3(BJ); 11, 10, 39 and 46% in rev-vdW-DF2; 43, 42, 41 and 53% in RPBE; 4, 5, 35 and 24% in ωB97M-V.", "Energies are electronic ones, extrapolated to no smearing, with no zero-point, thermal or entropy terms and no spin–orbit coupling. They hold for this slab and coverage, and the slab's size wasn't varied for this case.", "No deeper bound state was searched for in this case."], "doubts": ["An amorphous surface has many unlike sites, and this is one site of one small model.", "Some of these results are doubtful; see the notes after them."], "reacting_bonds": {"where_the_product's_search_began": "Sn goes to a terminal F of the same Hf atom", "bonds_to_form": ["O113–Hf101", "Sn106–F58"], "bonds_to_break": ["Sn106–O107", "Sn106–O113"], "bonds_free_to_break_or_stay": ["F58–Hf101"]}, "outcome": "No path for this step was found, so the barrier is unknown. The search ended thus: “The search hadn't ended after 540 DFT calculations.” The product is the lowest that a separate search with the potential found, relaxed by DFT.", "values": [{"quantity": "barrier", "definition": "No path was found.", "eV": null}, {"quantity": "reaction energy", "definition": "The energy of the products apart less that of the reactants apart. It's negative where the step releases energy.", "eV": {"r²SCAN+rVV10": -1.15, "HSE06-D3(BJ)": -1.22, "rev-vdW-DF2": -1.05, "RPBE": -0.76, "ωB97M-V": -1.15, "r²SCAN+rVV10 in VASP": -1.16}, "agreement": "The slab's 4 methods with dispersion agree on the sign, and span 0.17 eV, or 15% of r²SCAN+rVV10's value. RPBE, without dispersion, has the same sign as r²SCAN+rVV10."}], "states": {"about": "All of these are r²SCAN+rVV10's, unless a key names another method. An atom's number is its place in the cell, and a bonded neighbour is any atom within about 1.3 times the sum of the covalent radii, which at a saddle can be a mere contact. Stiff vibrations are the harmonic ones above 1300 cm⁻¹, of the atoms around the reacting bonds alone. A slab's gap and edges are those of the whole thin slab at its k-points, surface states and underside included, so they aren't the material's own. Where a molecule has no bound empty level, its LUMO is a state of its box. The dipole is the whole cell's, and is positive where its positive end is on top.", "in_order": [{"state": "the surface before the step", "is": "a minimum", "lengths_Å": {"F58–Hf101": 1.88}, "bonded_neighbours_Å": {"F58": "Hf101 1.88", "Hf101": "F58 1.88, F29 1.88, F81 2.06, F43 2.08, F40 2.08, F64 2.14"}, "bader_charges_e": {"F58": -0.68, "Hf101": 2.89}, "gap_eV": {"r²SCAN+rVV10": 6.51, "HSE06-D3(BJ)": 8.09}, "band_edges_from_the_vacuum_eV": {"r²SCAN+rVV10": {"highest_filled": -10.42, "lowest_empty": -3.9}, "HSE06-D3(BJ)": {"highest_filled": -11.54, "lowest_empty": -3.45}}, "dipole_e_Å": 0.31}, {"state": "the arriving gas", "is": "a molecule of SnC₁₀H₁₄O₄", "lengths_Å": {"Sn106–O107": 2.26, "Sn106–O113": 2.15}, "stiff_vibrations_per_cm": [1402, 1562], "bonded_neighbours_Å": {"Sn106": "O113 2.15, O127 2.15, O107 2.26, O121 2.26", "O107": "C108 1.26, Sn106 2.26", "O113": "C111 1.28, Sn106 2.15"}, "bader_charges_e": {"Sn106": 1.45, "O107": -1.24, "O113": -1.25}, "homo_lumo_gap_eV": {"r²SCAN+rVV10": 3.75, "HSE06-D3(BJ)": 4.62}}, {"state": "the surface after the step", "is": "a minimum", "lengths_Å": {"O113–Hf101": 2.06}, "stiff_vibrations_per_cm": [1335, 1522], "bonded_neighbours_Å": {"Hf101": "F29 1.89, F81 2.12, F43 2.13, F64 2.18, F40 2.19, O107 2.04, O113 2.06", "O107": "C108 1.29, Hf101 2.04", "O113": "C111 1.29, Hf101 2.06"}, "bader_charges_e": {"Hf101": 2.86, "O107": -1.24, "O113": -1.24}, "gap_eV": {"r²SCAN+rVV10": 3.74, "HSE06-D3(BJ)": 4.58}, "band_edges_from_the_vacuum_eV": {"r²SCAN+rVV10": {"highest_filled": -6.84, "lowest_empty": -3.1}, "HSE06-D3(BJ)": {"highest_filled": -7.34, "lowest_empty": -2.75}}, "dipole_e_Å": 1.11, "other_bonds_since_the_reactants": "Hf101–O107 formed, and F31–Hf95 parted"}, {"state": "the leaving gas", "is": "a molecule of SnC₅H₇O₂F", "lengths_Å": {"Sn106–F58": 1.96}, "bonded_neighbours_Å": {"F58": "Sn106 1.96", "Sn106": "F58 1.96, O121 2.13, O127 2.13"}, "bader_charges_e": {"F58": -0.76, "Sn106": 1.44}, "homo_lumo_gap_eV": {"r²SCAN+rVV10": 3.84, "HSE06-D3(BJ)": 4.66}}]}, "structures": {"about": "Positions in Å of the reacting groups and the atoms that hold them, with the vacuum along +z. The minima and saddles are r²SCAN+rVV10's. The slab is periodic in its plane, so two bonded atoms may be printed a cell apart.", "the surface before the step": "F29 11.54 6.23 16.30; F40 10.16 8.56 15.70; F43 10.86 7.35 13.63; F58 8.60 5.91 16.45; F64 8.46 6.97 13.86; F81 10.44 4.86 14.20; Hf101 9.96 6.53 15.32", "the surface after the step": "F29 11.58 6.50 16.29; F40 10.15 8.62 15.66; F43 10.86 7.31 13.71; F64 8.36 6.82 13.92; F81 10.48 4.92 14.07; Hf101 9.91 6.46 15.41; O107 8.42 6.94 16.72; C108 7.81 6.36 17.71; C109 6.72 7.13 18.36; C110 8.15 5.08 18.14; C111 9.07 4.29 17.47; C112 9.51 2.97 18.00; O113 9.61 4.65 16.36; H114 6.42 6.68 19.30; H115 5.86 7.15 17.69; H116 7.03 8.17 18.50; H117 7.65 4.68 19.01; H118 8.84 2.58 18.76; H119 10.51 3.11 18.44; H120 9.62 2.26 17.18"}, "notes_on_the_results": {"doubts": ["Off the path, the search met a minimum at -2.43 eV in r²SCAN+rVV10, in which bonds have already changed (Sn106–O107 parted). So there may be an easier way, and no value counts from it."]}, "run_times": ["search for a molecule's low forms with the learned potential OrbMol-v2, 2 runs (16 to 29 atoms): 108 to 932 s each on 8 vCPUs (AMD EPYC).", "search for the step's paths with the learned potential PET-MAD and D3(BJ), 2 runs (134 atoms): 8,393 to 12,592 s each on 16 vCPUs (AMD EPYC).", "r²SCAN+rVV10 relaxation in our DFT code, with the learned potential PET-MAD choosing the steps, 12 runs (105 to 134 atoms): 83 to 333 s each on 16 vCPUs (AMD EPYC, Intel Xeon, Intel Xeon 6975P-C).", "r²SCAN+rVV10 single point in our DFT code, with a search for lower electronic states, 12 runs (105 to 134 atoms): 119 to 509 s each on 16 vCPUs (AMD EPYC, AMD EPYC 9755, Intel Xeon, Intel Xeon 6975P-C, Intel Xeon Platinum 8488C).", "r²SCAN+rVV10 relaxation of a molecule in our DFT code, with the learned potential PET-MAD choosing the steps, 2 runs (29 atoms): 73 to 370 s each on 16 vCPUs (AMD EPYC).", "r²SCAN+rVV10 single point of a molecule in our DFT code, with a search for lower electronic states, 2 runs (29 atoms): 47 s each on 16 vCPUs (AMD EPYC).", "r²SCAN+rVV10 search for saddles and their ends in our DFT code, with the learned potential PET-MAD choosing the steps, 2 runs (134 atoms): 14,444 to 22,169 s each on 16 vCPUs (AMD EPYC, Intel Xeon 6975P-C).", "search for the lowest product with the learned potential PET-MAD and D3(BJ) (134 atoms): 851 s on 16 vCPUs (AMD EPYC).", "r²SCAN+rVV10 relaxation of a molecule in our DFT code, with the learned potential PET-MAD choosing the steps, 2 runs (16 atoms): 52 to 56 s each on 8 vCPUs (AMD EPYC).", "r²SCAN+rVV10 single point of a molecule in our DFT code, with a search for lower electronic states, 3 runs (16 atoms): 53 to 57 s each on 8 vCPUs (AMD EPYC).", "rev-vdW-DF2 single point of a molecule in our DFT code, with a search for lower electronic states, 2 runs (29 atoms): 32 to 41 s each on 16 vCPUs (AMD EPYC).", "RPBE single point of a molecule in our DFT code, with a search for lower electronic states, 2 runs (29 atoms): 17 to 22 s each on 16 vCPUs (AMD EPYC, Intel Xeon).", "HSE06-D3(BJ) single point of a molecule in our DFT code, with a search for lower electronic states, 4 runs (16 to 29 atoms): 10 to 19 s each on one H200.", "ωB97M-V single point of a molecule in our DFT code, with a search for lower electronic states, 2 runs (16 to 29 atoms): 19 to 26 s each on one H100.", "rev-vdW-DF2 single point of a molecule in our DFT code, with a search for lower electronic states, 2 runs (16 atoms): 34 to 44 s each on 8 vCPUs (AMD EPYC).", "RPBE single point of a molecule in our DFT code, with a search for lower electronic states, 2 runs (16 atoms): 20 to 27 s each on 8 vCPUs (AMD EPYC).", "rev-vdW-DF2 single point in our DFT code, with a search for lower electronic states, 4 runs (105 to 134 atoms): 50 to 157 s each on 16 vCPUs (AMD EPYC, Intel Xeon).", "RPBE single point in our DFT code, with a search for lower electronic states, 4 runs (105 to 134 atoms): 32 to 147 s each on 16 vCPUs (AMD EPYC, AMD EPYC 9755, Intel Xeon).", "HSE06-D3(BJ) single point in our DFT code, with a search for lower electronic states (105 atoms): 20 s on one H200.", "ωB97M-V single point in our DFT code, with a search for lower electronic states (105 atoms): 47 s on one H200.", "HSE06-D3(BJ) single point in our DFT code, with a search for lower electronic states, 2 runs (118 to 134 atoms): 24 to 26 s each on one H100.", "ωB97M-V single point in our DFT code, with a search for lower electronic states, 2 runs (118 to 134 atoms): 55 to 61 s each on one H100.", "r²SCAN+rVV10 force constants by finite differences in our DFT code, 4 runs (29 to 134 atoms): 433 to 1,772 s each on 16 vCPUs (AMD EPYC, Intel Xeon).", "r²SCAN+rVV10 force constants by finite differences in our DFT code (16 atoms): 155 s on 8 vCPUs (AMD EPYC).", "search for low forms with the learned potential PET-MAD and D3(BJ) (118 atoms): 1,757 s on 16 vCPUs (AMD EPYC).", "HSE06-D3(BJ) single point in our DFT code, with a search for lower electronic states (118 atoms): 629 s on 16 vCPUs (AMD EPYC).", "ωB97M-V single point in our DFT code, with a search for lower electronic states (118 atoms): 3,732 s on 16 vCPUs (Intel Xeon).", "r²SCAN+rVV10 relaxation of a molecule in our DFT code, with the learned potential OrbMol-v2 choosing the steps, 2 runs (16 to 29 atoms): 28 to 823 s each on 16 vCPUs (AMD EPYC).", "ωB97M-V single point of a molecule in our DFT code, with a search for lower electronic states, 2 runs (16 to 29 atoms): 23 to 29 s each on one H200."]}